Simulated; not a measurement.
{"formula": "Sr2Cu4SnSb3", "space_group": "P-4m2", "property": "electric field gradients and quadrupole couplings", "method": {"name": "r²SCAN", "program": "dft", "known_error": "In our tests on 74 crystals, 83 quadrupole couplings of various elements lay typically 10% from the measured ones, and within 25% four times in five, though small ones can be far off."}, "notes": ["The gradients are for atoms at rest. Vzz is the tensor's principal value of largest size. A coupling is the size of eQVzz/h, for the isotope's tabulated quadrupole moment Q (Stone, IAEA, INDC(NDS)-0833, 2021). A site's number counts its element's sites in the structure's order.", "Spin–orbit coupling is left out, which can move the gradients at and beside Sn and Sb. In our tests it moved some heavy elements' by next to nothing, and Bi's in Bi₂Se₃ by over half."], "caution": "Some of these results are doubtful; see the notes after them.", "values": {"sites": {"Sr": {"Vzz_1e21_V_per_m2": 1.97, "asymmetry": 0.41, "isotope": "87Sr", "quadrupole_coupling_size_MHz": 14.5, "highest_NQR_line_MHz": 2.38}, "Cu1": {"Vzz_1e21_V_per_m2": -0.24, "asymmetry": 0.0, "Vzz_axis": "along c", "isotope": "63Cu", "quadrupole_coupling_size_MHz": 1.26, "highest_NQR_line_MHz": 0.63}, "Cu2": {"Vzz_1e21_V_per_m2": -0.26, "asymmetry": 0.0, "Vzz_axis": "along c", "isotope": "63Cu", "quadrupole_coupling_size_MHz": 1.39, "highest_NQR_line_MHz": 0.696}, "Cu3": {"Vzz_1e21_V_per_m2": -2.58, "asymmetry": 0.07, "Vzz_axis": "along c (towards a neighbouring Sb)", "isotope": "63Cu", "quadrupole_coupling_size_MHz": 13.7, "highest_NQR_line_MHz": 6.87}, "Sn": {"Vzz_1e21_V_per_m2": -24.4, "asymmetry": 0.0}, "Sb1": {"Vzz_1e21_V_per_m2": -20.2, "asymmetry": 0.0, "isotope": "121Sb", "quadrupole_coupling_size_MHz": 265, "highest_NQR_line_MHz": 79.4}, "Sb2": {"Vzz_1e21_V_per_m2": -0.79, "asymmetry": 0.78, "isotope": "121Sb", "quadrupole_coupling_size_MHz": 10.4, "highest_NQR_line_MHz": 2.85}}}, "structure": {"cell": {"a": 4.516, "c": 10.917}, "sites": [["Sr", "2g", 0, 0.5, 0.2373], ["Cu", "1a", 0, 0, 0], ["Cu", "1b", 0.5, 0.5, 0], ["Cu", "2g", 0, 0.5, 0.6355], ["Sn", "1c", 0.5, 0.5, 0.5], ["Sb", "1d", 0, 0, 0.5], ["Sb", "2g", 0, 0.5, 0.8711]], "relaxed_in": "r²SCAN", "starting_structure": "a calculated one from the Alexandria database"}, "ground_state": {"method": "r²SCAN", "program": "dft", "energy_above_hull_meV_per_atom": 14, "magnetic_order": "none"}, "notes_on_the_results": {"notes": ["At Cu1, a coarser mesh of k-points changes the gradient by 10%.", "At Cu2, a coarser mesh of k-points changes the gradient by 15%.", "By Löwdin's projections, Cu1's d orbitals hold 9.79 electrons, and dxy + dx²−y² − (dxz + dyz)/2 − dz² is +0.01, with z along the axis of Vzz; Cu2's d orbitals hold 9.79 electrons, and dxy + dx²−y² − (dxz + dyz)/2 − dz² is +0.02, with z along the axis of Vzz; Cu3's d orbitals hold 9.76 electrons, and dxy + dx²−y² − (dxz + dyz)/2 − dz² is −0.01, with z along the axis of Vzz. These counts move charge from anions to cations, so they compare only between sites with like neighbours, and to about 0.03 electron. A positive imbalance makes Vzz more positive, but uneven p orbitals, which aren't counted, often outweigh it.", "At Sr, Sn, Sb1 and Sb2, a coarser mesh of k-points may change the gradient by up to a quarter, or by 0.04 × 10²¹ V/m² where it is small."]}, "run_times": {"this_property": ["r²SCAN single point with electric field gradients (10 atoms, 1,690 k-points): 34 s on 16 vCPUs (AMD EPYC).", "r²SCAN single point with electric field gradients (10 atoms, 784 k-points): 65 s on 4 vCPUs (AMD EPYC).", "r²SCAN single point (10 atoms, 384 k-points): 53 s on 4 vCPUs (AMD EPYC).", "Together these used 17 vCPU-minutes."]}}